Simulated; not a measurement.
{"formula": "Nb2CoPt", "space_group": "P4/mmm", "property": "plasma frequency and Fermi velocity", "method": {"name": "r²SCAN", "program": "The DFT code and BoltzTraP2 26.3.1", "known_error": "In our tests on 28 metals, its plasma frequencies missed the measured ones by 13% in the median and were mostly too high, most of all in the magnets Fe and FeSn, at 1.7 and 2.6 times the measured."}, "notes": ["BoltzTraP2 interpolated the bands from 1014 irreducible k-points. The sums over the Fermi surface are at 300 K, without spin–orbit coupling. The plasma frequency is Drude's, unscreened. All electrons are taken to have one mean free path λ, which isn't calculated. Correlations that make electrons heavier are left out.", "These are the figures of the magnetic order that is given, and can change much with that order.", "The remaining notes are on the crystal's structure and ground state.", "r²SCAN puts the magnetic metals Cr, Fe and Co too low in energy beside many of their compounds, so one that has been made can seem unstable, most of all where that element is among its competing phases.", "r²SCAN can give a metal moments that are too large, or that the real one lacks, and can choose the wrong order."], "values": {"plasma_frequency_eV": 5.73, "rms_fermi_velocity_1e5_m_per_s": 4.83, "resistivity_times_mean_free_path_1e-16_ohm_m2": 8.0, "lowest_plasma_frequency_eV": 5.04, "highest_plasma_frequency_eV": 6.04, "resistivity_times_mean_free_path_along_best_axis_1e-16_ohm_m2": 6.82, "resistivity_times_mean_free_path_along_worst_axis_1e-16_ohm_m2": 12.3}, "structure": {"cell": {"a": 3.966, "c": 3.914}, "sites": [["Nb", "2e", 0, 0.5, 0.5], ["Co", "1a", 0, 0, 0], ["Pt", "1c", 0.5, 0.5, 0]], "relaxed_in": "r²SCAN", "starting_structure": "a calculated one from the Alexandria database"}, "ground_state": {"method": "r²SCAN", "program": "dft", "energy_above_hull_meV_per_atom": 56, "magnetic_order": "antiferromagnetic"}, "notes_on_the_results": {"notes": ["The plasma frequency is 6.04 eV in the ab plane and 5.04 along c, with a root mean square of 5.73. On their own k-mesh, these sums have 0.83 states per eV and atom at the Fermi level.", "The resistivity times λ is 6.82 × 10⁻¹⁶ Ω m² in the ab plane and 12.3 along c, with a harmonic mean of 8.00."]}, "run_times": {"this_property": ["r²SCAN single point with band energies, 8 runs (8 atoms, 810 k-points, spin-polarised): from 10 s (bands at 72 k-points) to 23 s (bands at 507 k-points) on 16 vCPUs, summing to 2.3 min.", "BoltzTraP2, band interpolation and Boltzmann transport, 4 runs (8 atoms, 14 bands): from 20 s (405 irreducible k-points) to 28 s (1,014 irreducible k-points) on 4 vCPUs (AMD EPYC), summing to 90 s.", "Together these used 43 vCPU-minutes."]}}